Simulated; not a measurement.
{"formula": "SnO", "space_group": "Pca2_1", "property": "Seebeck coefficient against doping and temperature", "of": {"carriers": "holes"}, "method": {"name": "Boltzmann equation at a constant relaxation time, on HSE06's bands with spin–orbit coupling, as our own script fitted them to its levels and r²SCAN's", "program": "The DFT code and BoltzTraP2 26.3.1", "known_error": "In our only tests with gaps over 1 eV in r²SCAN, on three oxides and TiCoSb, whose gaps reach 2.2 eV, it fell short of all 14 measured coefficients, typically by a third."}, "notes": ["BoltzTraP2 interpolated the bands from 405 k-points that symmetry leaves distinct, and misses further points near the edges by about 3 meV.", "Each mass is that of one parabolic band with as many holes and the same conductivity or Seebeck coefficient.", "The values without an axis are for grains of all orientations side by side.", "While one sign of carrier conducts, the coefficient depends on how the relaxation time changes with energy, and not on its length. The second set of values has scattering in proportion to the density of states, which in doped crystals missed measurements by more, nearly always falling short, and sometimes had the wrong sign.", "The highest power factor is sought among the dopings of 10¹⁷ to 10²¹ per cm³ that give the coefficient the carriers' own sign, and leave the Fermi level within 0.5 eV of the gap.", "Doping only moves the Fermi level in the static crystal's bands, which is crude at 10²¹ per cm³. Phonon drag and polarons are left out, and whether the crystal can be so doped or so heated isn't calculated.", "The remaining notes are on the crystal's structure and ground state.", "The gap in r²SCAN+rVV10 is typically 20 to 30% too narrow, by our tests."], "caution": "The crystal's structure or ground state is in some doubt; see the notes after the results.", "values": {"net_doping_per_cm3": [1e+18, 1e+19, 1e+20, 1e+21], "seebeck_coefficient_microvolt_per_K": {"300 K": [527, 332, 154, 39], "600 K": [620, 422, 230, 74], "900 K": [671, 473, 278, 105]}, "seebeck_coefficient_with_scattering_by_density_of_states_microvolt_per_K": {"300 K": [452, 261, 109, 27], "600 K": [568, 371, 189, 53], "900 K": [626, 429, 238, 74]}, "seebeck_coefficient_by_axis_microvolt_per_K": {"a": {"300 K": [507, 311, 131, 42], "600 K": [600, 402, 213, 78], "900 K": [659, 461, 268, 109]}, "b": {"300 K": [534, 339, 160, 36], "600 K": [625, 427, 234, 70], "900 K": [671, 473, 277, 98]}, "c": {"300 K": [532, 336, 159, 41], "600 K": [627, 429, 237, 80], "900 K": [680, 482, 287, 116]}}, "conductivity_over_relaxation_time_1e18_per_ohm_m_s": {"300 K": [0.034, 0.33, 3.2, 28], "600 K": [0.031, 0.31, 3.0, 27], "900 K": [0.029, 0.29, 2.9, 27]}, "conductivity_over_relaxation_time_by_axis_1e18_per_ohm_m_s": {"a": {"300 K": [0.025, 0.24, 2.1, 14], "600 K": [0.019, 0.19, 1.7, 14], "900 K": [0.017, 0.17, 1.6, 14]}, "b": {"300 K": [0.053, 0.53, 5.2, 48], "600 K": [0.051, 0.51, 5.1, 47], "900 K": [0.049, 0.49, 4.9, 45]}, "c": {"300 K": [0.023, 0.23, 2.2, 21], "600 K": [0.022, 0.22, 2.2, 21], "900 K": [0.022, 0.22, 2.1, 21]}}, "fermi_level_below_the_valence_band_top_eV": {"300 K": [-0.09, -0.03, 0.05, 0.26], "600 K": [-0.24, -0.12, 0.01, 0.26], "900 K": [-0.41, -0.23, -0.04, 0.24]}, "conductivity_mass_in_electron_masses": {"300 K": [0.84, 0.84, 0.89, 1.0], "600 K": [0.92, 0.92, 0.94, 1.0], "900 K": [0.96, 0.97, 0.98, 1.0]}, "seebeck_mass_in_electron_masses": {"300 K": [1.3, 1.3, 1.4, 1.3], "600 K": [1.3, 1.3, 1.3, 1.3], "900 K": [1.3, 1.3, 1.3, 1.3]}, "highest_power_factor_over_relaxation_time_1e10_W_per_m_K2_s": {"300 K": 7.5, "600 K": 19, "900 K": 32}, "doping_at_that_power_factor_per_cm3": {"300 K": 1e+20, "600 K": 3e+20, "900 K": 5e+20}, "seebeck_coefficient_at_that_power_factor_microvolt_per_K": {"300 K": 138, "600 K": 146, "900 K": 148}, "gap_of_these_bands_eV": 2.21}, "structure": {"cell": {"a": 5.343, "b": 5.617, "c": 5.07}, "sites": [["Sn", "4a", 0.0211, 0.2296, 0], ["O", "4a", 0.1267, 0.1008, 0.3729]], "relaxed_in": "r²SCAN+rVV10", "starting_structure": "a calculated one from the Alexandria database"}, "ground_state": {"method": "r²SCAN+rVV10", "program": "dft", "energy_above_hull_meV_per_atom": 59, "magnetic_order": "none"}, "notes_on_the_results": {"notes": ["The bands are r²SCAN's, corrected by a fit to HSE06's own levels at 49 k-points. Near the edges the fit misses a point that is left out of it by about 2 meV, on average.", "The bands have a gap of 2.21 eV, against a gap of 1.86 eV in r²SCAN with spin–orbit coupling.", "Within 0.3 eV of their top, the valence bands have maxima at a point near k = (0.17, 0, 0) (2 valleys, in one spin–orbit branch) and at a point near k = (0.17, 0, 0) (2 valleys, in one spin–orbit branch, 0.02 eV lower). Here k is in the reciprocal axes of the conventional cell. Valleys with a barrier of under 15 meV between them count as one. Where the coupling parts the spins, a valley that is named for a point may lie beside it.", "The remaining notes are on the crystal's structure and ground state.", "Another structure of this formula, a measured one (COD 1100021) in space group P4/nmm, lies 20 meV per atom below the crystal."]}, "run_times": {"this_property": ["r²SCAN single point, 2 runs (8 atoms): 7 s (54 k-points) and 14 s (250 k-points) on 4 vCPUs (AMD EPYC).", "r²SCAN single point with band energies, 4 runs (8 atoms, 54 k-points): from 6 s (bands at 10 k-points) to 19 s (bands at 96 k-points) on 4 vCPUs (AMD EPYC), summing to 48 s.", "r²SCAN+SOC single point with band energies, 5 runs (8 atoms, 54 k-points): from 17 s (bands at 54 k-points) to 36 s (bands at 95 k-points) on 16 vCPUs, summing to 2.0 min.", "r²SCAN+SOC single point with band energies, 2 runs (8 atoms, 54 k-points): 25 s (bands at 10 k-points) and 26 s (bands at 12 k-points) on 4 vCPUs (Intel Xeon).", "Gaussian-process model of a hybrid's correction to the bands, 3 runs: 1 to 2 s each on 4 vCPUs (AMD EPYC), summing to 4 s.", "HSE06+SOC single point with band energies, 2 runs (8 atoms, 36 k-points, light settings): 42 s (bands at 21 k-points) and 1.8 min (bands at 16 k-points) on 16 vCPUs.", "BoltzTraP2, band interpolation and Boltzmann transport (8 atoms, 14 bands, 405 irreducible k-points): 5 s on 4 vCPUs (AMD EPYC).", "BoltzTraP2, band interpolation and search for valleys (8 atoms, 14 bands, 405 irreducible k-points): 3 s on 4 vCPUs (AMD EPYC).", "Together these used 80 vCPU-minutes."]}}